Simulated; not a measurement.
{"formula": "CeMgPa2O8", "space_group": "I-4m2", "property": "refractive index and optical absorption", "method": {"name": "r²SCAN by independent particles, moved to HSE06's gap, without excitons, local fields, phonons or spin–orbit coupling", "program": "dft", "known_error": "In our tests on 54 crystals with direct gaps over 1.2 eV, it missed the refractive index measured below the gap by 3% on average, while Abbe numbers were about a quarter too high, and absorption near the edge was often only half the measured."}, "notes": ["The onsets share the error of HSE06's gap. In our three tests on gaps that end in an empty f level, HSE06 without spin–orbit coupling lay 0 to 1.1 eV above the measured optical gap.", "The remaining notes are on the crystal's structure and ground state.", "Few compounds of Pa have been made, so a missing competing phase is likelier than usual.", "Where empty 5f levels set the gap, that in r²SCAN can be far narrower than a hybrid functional's, and we haven't tested it against measurement."], "caution": "Some of these results are doubtful; see the notes after them.", "structure": {"cell": {"a": 5.328, "c": 10.637}, "sites": [["Ce", "2a", 0, 0, 0], ["Mg", "2c", 0, 0.5, 0.25], ["Pa", "2b", 0, 0, 0.5], ["Pa", "2d", 0, 0.5, 0.75], ["O", "16j", 0.2427, 0.2489, 0.6255]], "relaxed_in": "r²SCAN", "starting_structure": "a calculated one from the Alexandria database"}, "values": {"refractive_index_at_long_wavelengths": 2.23, "electronic_permittivity": 4.97, "refractive_index_at_589_nm": 2.31, "birefringence_at_long_wavelengths": 0.006, "birefringence_at_589_nm": 0.004, "abbe_number": 21, "onset_of_direct_absorption_at_1_per_μm_eV": 3.83, "onset_above_band_gap_eV": 0.16, "onset_of_direct_absorption_at_10_per_μm_eV": 3.97, "direct_absorption_at_589_nm_per_μm": 0, "efficiency_of_an_ideal_solar_cell_0.5_μm_thick_by_direct_absorption_percent": 0.2}, "ground_state": {"method": "r²SCAN", "program": "dft", "energy_above_hull_meV_per_atom": 2, "magnetic_order": "none"}, "notes_on_the_results": {"notes": ["Every transition is moved up by 1.36 eV, which makes the least direct gap 3.67 eV, as in HSE06. That is also its band gap.", "The transition across r²SCAN's least direct gap, at Γ, is forbidden or nearly so: its Kane energy 2|p|²/m is under 0.01 eV. The first transition at that point whose mean Kane energy is 1 eV or more lies 2.12 eV higher.", "Some polarisation reaches 1 per μm at 3.81 eV, and at 3.91 eV all of them do, a spread of 0.10 eV. By axis, it is first reached at 3.81 eV across c and 3.91 eV along c.", "Up to 11 eV, the mean ε₂, smoothed by 0.1 eV, has peaks of 3.2 at 4.5 eV, 7.1 at 6.0 eV and 4.2 at 9.8 eV.", "If p, d or f levels of Pa form a band edge, spin–orbit coupling mixes them, which can brighten a weak or forbidden transition, though not one that parity forbids, and can shrink the spread between polarisations. r²SCAN misplaces the f levels of Ce and Pa, so the transitions from or to them are unreliable.", "Spin–orbit coupling, which is left out, narrows the least direct gap by 0.08 eV, and may move the onsets by as much."]}, "run_times": {"this_property": ["HSE06 single point with band energies (12 atoms, 75 k-points, bands at 5 k-points): 84 s on 16 vCPUs (Intel Xeon).", "r²SCAN single point with independent-particle optics (12 atoms, 147 k-points, 119 bands, k·p interpolation between the k-points): 69 s on 4 vCPUs (Intel Xeon).", "r²SCAN single point with independent-particle optics (12 atoms, 147 k-points, 1 k-point for the optics, 54 empty bands): 25 s on 4 vCPUs (Intel Xeon).", "Together these used 29 vCPU-minutes."]}}